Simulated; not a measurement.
{"formula": "Rb2NpCl6", "space_group": "Fm-3m", "property": "Mössbauer parameters", "of": {"nucleus": "237Np"}, "method": {"name": "r²SCAN", "program": "dft", "known_error": "In our tests its isomer shifts missed 6 measured ones by 6 mm/s on average, of a range of 92."}, "notes": ["The parameters are for atoms at rest. They are calculated with harder PAW data than usual. Velocities are for the γ ray of 59.54 keV. They are calculated without the U, on the structure and in the magnetic order that r²SCAN+U gave.", "The isomer shift is against NpAl₂, from the density at the nucleus by a straight line that is fitted to the measured shifts of 6 sites. So few sites, of which only one is in a metal, make the known error itself unsure. The one of Np(VI) was missed by 16 mm/s when it was left out of the fit.", "The remaining notes are on the crystal's structure and ground state.", "The ground state's moments on neptunium are the spins alone, without the orbital moments that spin–orbit coupling brings. The real moments on neptunium, and their order, may be quite different, or they may vanish.", "r²SCAN+U can choose the wrong magnetic order, or give one to a crystal that really has none."], "caution": "The crystal's structure or ground state is in some doubt; see the notes after the results.", "structure": {"cell": {"a": 10.455}, "sites": [["Rb", "8c", 0.25, 0.25, 0.25], ["Np", "4a", 0, 0, 0], ["Cl", "24e", 0.2491, 0, 0]], "relaxed_in": "r²SCAN+U (U = 1 eV on Np)", "starting_structure": "a calculated one, made by putting other elements into a structure from the Materials Project or the Crystallography Open Database and relaxing it with the learned potential PET-OMat"}, "values": {"sites": {"Np": {"isomer_shift_mm_per_s": -6, "quadrupole_coupling_mm_per_s": 0}}}, "ground_state": {"method": "r²SCAN+U", "program": "dft", "energy_above_hull_meV_per_atom": 6, "magnetic_order": "ferromagnetic", "kind_of_order_is_decided_in_this_method": false}, "notes_on_the_results": {"notes": ["No hyperfine field is given, since at Np it usually comes mostly from the 5f electrons' orbital moment, which needs spin–orbit coupling.", "The remaining notes are on the crystal's structure and ground state.", "The crystal lies 6 meV per atom above another structure of this formula, one from Alexandria in space group P2_1/c.", "The magnetic order is undecided, since the lowest states are too close to rank with confidence. The spins lie 7.4 Å or more apart and hardly couple, so they would be paramagnetic at all but the lowest temperatures.", "The gap depends on the order: in r²SCAN+U and on the same k-points, another state, with opposed spins and no net moment, has a gap that is 0.12 eV wider.", "The electrons with a U may settle in several states, and this is the lowest that a search found in this cell."]}, "run_times": {"this_property": ["r²SCAN single point, 2 runs (9 atoms, spin-polarised): 14 s (3×3×3 k-mesh) and 28 s (5×5×5 k-mesh) on 4 vCPUs (Intel Xeon).", "r²SCAN single point with electric field gradients (9 atoms, 5×5×5 k-mesh, spin-polarised, 800 eV cutoff): 91 s on 4 vCPUs (Intel Xeon).", "Together these used 8.9 vCPU-minutes."]}}